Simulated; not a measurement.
{"step": "HfHCpCl* → HfHCl* + (Cp)*", "abbreviations": {"Cp": "cyclopentadienyl, C5H5"}, "face": "HfN(100)", "about": "Part of a network of reactions for the thermal atomic layer deposition of HfN on itself. The slab was cut from the crystal at rev-vdW-DF2's lattice (a = 4.529 Å), and is 6.9 Å thick, with its lowest 50% of atoms held and Hf and N outermost. In rev-vdW-DF2 it had the lowest surface energy of 6 endings with the film's own formula, of 6 low-index faces that aren't polar, each in its smallest cell. In rev-vdW-DF2's tests of this slab with Cl, CO and an adatom, a finer k-mesh than the energies' moved an energy of adsorption by up to 0.02 eV (1.1%), a wider cell (where the site was the same) by 0.01 eV (0.6%), and more held layers by 0.07 eV (3.0%), where the percentages are of those energies' mean size. Its low work function can bring the program's warning of density in the vacuum, but 7.5 Å more vacuum moved the energies of NH₃, NH₂ and Br by at most 0.001 eV (0.1% of their binding). Vibrations are taken on a rigid slab, so by the reduced mass the stretch of a bond to one of its N, other than H's, can be a quarter or more too low.", "method": "Plane-wave PAW DFT in our DFT code. rev-vdW-DF2 made the structures and vibrations, from starts that learned potentials proposed, and r²SCAN+rVV10, optB88-vdW and RPBE are single points on those structures. optB88-vdW is close kin to rev-vdW-DF2, so their agreement shows little, and RPBE has no dispersion, so it binds large fragments too weakly. A star marks what is adsorbed. Each fragment is alone in its cell on a clean face, where a film that grows is crowded and rough. Energies are electronic, with no zero-point energy unless they say so. The slab is Hf40N40, with its lowest 40 atoms held, in a cell of 1.03 nm² by 25 Å, with a dipole correction. Its k-mesh is 2×2 shifted for structures and 3×3 for energies, which are extrapolated from a Gaussian smearing of 0.2 eV. Each energy had a search for lower electronic states. rev-vdW-DF2's also tested for a magnet, and the other methods have spin only where it found one. Wavenumbers are with the slab held still, so by the reduced mass the stretch of a bond to one of its atoms is too low, by up to about half where that atom is much the lighter. Reactants and products are each at their lowest found, and apart, from runs that aren't among those timed here. Atoms count as bonded within 1.22 times the sum of their covalent radii plus 0.1 Å, and hollows of different stacking aren't told apart.", "search": "The learned potential PET-MAD began 32 scans, and refined the lowest, which it also tried at 24 other places. Another learned potential climbed from 32 copies of the lowest tops. DFT tried 2 of the lowest paths, and a lower one may exist. Moves between sites and conformers are taken to be faster than the step. One calculator jumped between all these structures, which is the likely cause of any warning on its trajectory's energy.", "known_errors": ["Against 15 barriers of small molecules on Ru, Rh, Ir and NiAl, derived from measurements (three are those of functionals that match molecular beams, one of them RPBE), the mean absolute error was 0.41 eV (46% of the mean size) in rev-vdW-DF2, 0.50 (55%) in r²SCAN+rVV10, 0.35 (39%) in optB88-vdW and 0.16 (18%) in RPBE. On average rev-vdW-DF2 put the 7 from the gas 0.56 eV (77%) too low, the 5 splittings on the surface 0.29 eV (31%) too low and the 3 recombinations 0.28 eV (22%) too high. In rev-vdW-DF2, 29 differences between them of over 0.2 eV (0.87 on average) were 58% off, and 86% had the right sign. So rev-vdW-DF2 missed our pass mark (0.2 eV and 25%, with differences under 50% off and 85% right in sign). RPBE met it. Trends between faces are barely tested. No measured case had a halogen, a precursor or a large ligand, or was on Mo or a silicide.", "In all 26 whole reactions that were checked against tabulated enthalpies (of metal halides, carbonyls and RuO₄), all four methods put the way from the gaseous precursor to the film too far uphill, by a mean 1.6 to 1.9 eV a molecule (47% to 57% of the mean size). Their spread doesn't show this error, and how it's shared among the steps is unknown.", "A random 162 steps were searched again on PET-MAD alone, about three times as hard and from another seed. In rev-vdW-DF2 its top was over 0.1 eV lower (about 14% of a typical barrier) in 24, and that much higher in 11. Only 10 of the lower ones were converged saddles that lead to the products, and those were at most 0.5 eV lower.", "As a test of the program alone, VASP made r²SCAN+rVV10 single points on the same structures for 1099 steps of smaller fragments without spin. Its barriers differed from our DFT code's by a mean 0.004 eV (0.6% of their mean size), and by at most 0.03."], "outcome": "The top is a saddle that was converged on DFT's forces, with a negative curvature along its mode. DFT relaxations from its two sides gave the structures before and after it. Those could stop at 0.05 eV/Å, so either may be a shelf and no true minimum. It's the highest point of a path of several stages, not all of which DFT followed. The Hf–C distance is already 3.04 Å in the minimum before this saddle, which is past what counts as a bond. DFT also followed that first stretch, and its top lies 0.12 eV lower in rev-vdW-DF2.", "top_above_the_reactants_eV": {"rev-vdW-DF2": 1.54, "r²SCAN+rVV10": 1.54, "optB88-vdW": 1.4, "RPBE": 1.69, "range": "0.29 eV, 19% of their mean size (0.14 eV without RPBE)"}, "reaction_energy_eV": {"rev-vdW-DF2": 0.89, "r²SCAN+rVV10": 0.86, "optB88-vdW": 0.77, "RPBE": 1.06, "range": "0.29 eV, 32% of their mean size (0.12 eV without RPBE)", "signs": "agree"}, "rates": {"about": "By transition-state theory, at kT/h over the highest in free energy of the top and the two sides, with no tunnelling, diffusion or count of equivalent paths. Where two fragments meet, a constant is per site, and is to be multiplied by both coverages. The adsorbate's atoms vibrate harmonically on a rigid slab, with imaginary modes and those under 50 cm⁻¹ raised to that, which understates the entropy of what is loosely bound.", "°C": [200, 300, 400], "forward": {"rev-vdW-DF2_zero_point_change_to_the_top_eV": -0.05, "rev-vdW-DF2_prefactor_over_the_top_at_300_°C_per_s": "8.4e+12", "log10_rate_constant_per_s": {"rev-vdW-DF2": [-3.0, -0.2, 1.8], "r²SCAN+rVV10": [-3.1, -0.2, 1.7], "optB88-vdW": [-1.5, 1.1, 2.9], "RPBE": [-4.7, -1.6, 0.6], "range": [3.2, 2.7, 2.3], "range_without_RPBE": [1.6, 1.3, 1.2]}}, "backward": {"rev-vdW-DF2_zero_point_change_to_the_top_eV": 0.0, "rev-vdW-DF2_prefactor_over_the_top_at_300_°C_per_s": "1.8e+12", "log10_rate_constant_per_s": {"rev-vdW-DF2": [5.3, 6.5, 7.4], "r²SCAN+rVV10": [4.9, 6.2, 7.1], "optB88-vdW": [5.5, 6.7, 7.5], "RPBE": [5.5, 6.7, 7.5], "range": [0.6, 0.5, 0.4], "range_without_RPBE": [0.6, 0.5, 0.4]}}}, "in_rev-vdW-DF2": {"apart": {"HfHCpCl*": "Hf to 4 Hf and 1 N; C to 1 Hf; Cl to 1 Hf; H to 1 Hf", "HfHCl*": "Hf to 4 Hf and 1 N; Cl to 1 Hf; H to 1 Hf", "(Cp)*": "C to 1 Hf (×2)"}, "along_the_path": {"before": {"eV_against_the_top_on_the_structures_mesh": -0.22, "parting_Hf1–C10_Å": 3.04, "bonded": "Hf to 4 Hf and 1 N; C to 1 Hf (×2); Cl to 1 Hf; H to 1 Hf"}, "top": {"eV_against_the_top_on_the_structures_mesh": 0.0, "parting_Hf1–C10_Å": 3.87, "bonded": "Hf to 4 Hf and 1 N; C to 1 Hf (×2); Cl to 1 Hf; H to 1 Hf"}, "after": {"eV_against_the_top_on_the_structures_mesh": -0.35, "parting_Hf1–C10_Å": 4.32, "bonded": "Hf to 4 Hf and 1 N; C to 1 Hf (×5); Cl to 1 Hf; H to 1 Hf"}}, "at_the_top": {"bonds_to_the_slab_Å": {"Hf1–N(s)": [2.06], "Hf1–Hf(s)": [3.06, 3.07, 3.08, 3.11], "C2–Hf(s)": [2.62], "C4–Hf(s)": [2.59], "Cl12–Hf(s)": [2.68], "H13–Hf(s)": [2.02]}, "own_bonds_Å": {"C2–C4": 1.42, "C4–C6": 1.43, "C6–C8": 1.41, "C2–C10": 1.43, "C8–C10": 1.41, "Hf1–Cl12": 2.48, "Hf1–H13": 1.97}, "bader_charge_e": -1.01, "bader_charges_e": {"Hf1": 1.05, "C2": -0.19, "C4": -0.2, "C6": -0.16, "C8": -0.06, "C10": -0.11, "Cl12": -0.73}, "work_function_eV": {"clean": 2.87, "with_it": 3.56}, "d_band_centre_of_the_bonded_atoms_when_clean_eV": 1.44, "largest_move_of_a_slab_atom_Å": 0.21, "wavenumbers_cm-1": "25i 62 64 74 81 89 126 141 151 162 251 276 573 582 602 681 690 763 806 815 836 846 977 999 1030 1048 1110 1114 1231 1332 1346 1349 1410 1418 2978 3057 3083 3099 3130", "structure_Å": "Hf1 0.00 0.00 2.00; C2 0.54 5.09 2.63; H3 1.51 5.58 2.69; C4 -0.70 5.76 2.47; H5 -0.82 6.85 2.42; C6 -1.74 4.80 2.69; H7 -2.81 5.04 2.76; C8 -1.14 3.58 3.04; H9 -1.67 2.66 3.26; C10 0.26 3.74 2.97; H11 1.01 2.98 3.18; Cl12 2.14 -1.06 2.64; H13 -1.79 0.82 1.95; Hf(s) -1.00 -2.03 -0.05; Hf(s) 1.05 2.11 -0.02; Hf(s) -2.04 1.07 -0.04; Hf(s) 2.08 -0.98 -0.04; N(s) 0.01 0.05 -0.07; Hf(s) 0.02 5.11 0.07"}}, "run_times": ["a search for a fragment's poses with the learned potential PET-MAD (93 atoms): 684 s on 16 vCPUs (Intel Xeon).", "a search for a step's saddles with the learned potential PET-MAD (93 atoms): 1,840 s on 16 vCPUs (Intel Xeon).", "rev-vdW-DF2 search for a saddle and its ends in our DFT code, with the learned potential PET-MAD choosing the steps, 3 runs (93 atoms): 1,753 to 11,374 s each on 16 vCPUs (Intel Xeon).", "rev-vdW-DF2 relaxation of a slab in our DFT code (80 atoms): 41 s on 16 vCPUs (AMD EPYC).", "rev-vdW-DF2 single point on a slab in our DFT code, with a search for lower electronic states, 3 runs (80 to 93 atoms): 50 to 814 s each on 16 vCPUs (AMD EPYC, Intel Xeon).", "r²SCAN+rVV10 single point on a slab in our DFT code, with a search for lower electronic states, 2 runs (80 to 93 atoms): 185 to 228 s each on 16 vCPUs (AMD EPYC).", "optB88-vdW single point on a slab in our DFT code, with a search for lower electronic states, 2 runs (80 to 93 atoms): 68 to 260 s each on 16 vCPUs (AMD EPYC, Intel Xeon).", "RPBE single point on a slab in our DFT code, with a search for lower electronic states, 2 runs (80 to 93 atoms): 60 to 144 s each on 16 vCPUs (AMD EPYC, Intel Xeon).", "searches for saddles and their ends with a learned potential, and not DFT (93 atoms): 28 s on one shared H100.", "rev-vdW-DF2 force constants of an adsorbate by finite differences in our DFT code, 3 runs (93 atoms): 453 to 1,641 s each on 16 vCPUs (AMD EPYC, Intel Xeon)."]}